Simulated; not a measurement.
{"material": "amorphous SiO₂/largely crystalline HfO₂ with an oxide layer of 75% Mg and 25% Ba", "family": "dipole layers between amorphous silica and largely crystalline hafnia", "design": {"dopant": "Mg", "codopant": "Ba", "share": 25}, "added_cations_1e14_per_cm2": {"Ba": 1.81, "Mg": 5.44}, "method": "Learned potentials made this structure. NEP89 quenched the two films, and PET-MAD relaxed them, and then, with every mass set to 25 u, melted the middle of the stack at 5000 K, held it at 3200 K for 4.5 ps, cooled it to 1400 K in 9 ps and then to 100 K, and relaxed it. r²SCAN at 500 eV (PAW, Γ point, dipole correction) then relaxed it for up to 12 steps, towards 0.12 eV/Å. Atoms tagged 0 stayed where the potentials put them, and those tagged 2 moved as one body. The undoped stacks' and crystalline oxides' values were calculated beforehand in the DFT code, with the same PAW files. A threshold shift is the vacuum step of a blank, which is the same stack with a layer of HfO₂, less this stack's.", "check_against_measurements": "This method missed its check: for six elements, differences between mean shifts were 0.32 V off, where 0.25 was allowed and predicting no change gives 0.44. That supports a large change's direction, and not its size. The other quantities are unchecked. No measured shift was compared for Ba.", "limits": "There is no silicon channel, gate metal or fixed charge, and the layer was put at the interface by hand. The potentials have no explicit long-range electrostatics. PET-MAD's energies favour large dipoles more than r²SCAN's do, so it probably exaggerates differences between layers. The slab's free faces can set its gap. The melt's height is fixed by an assumed volume for each oxide, which the added thickness mostly repeats.", "note": "This is one small glass. Its step scatters from glass to glass by 0.6 to 1.2 V, depending on the layer, so only the mean of many is a prediction. A state's shares are as the DFT code divides it among the atoms, and another division would give other shares.", "zero_of_the_shifts": "The blank only adds HfO₂ to HfO₂, which should shift nothing, yet its vacuum step lies 0.26 ± 0.05 V from that of the stack with no layer, for an unknown cause. So the zero of these shifts is unsure by about that much, and those from the blank were mostly more negative than the measured ones.", "threshold_shift_of_all_cells_V": {"mean": -0.705, "standard_error": 0.079, "cells": 128, "mean_from_the_stack_with_no_layer": -0.441}, "r2SCAN": {"vacuum_step_hafnia_less_silica_eV": -1.418, "slab_gap_eV": 3.804, "highest_filled_state_shares": {"O": 0.95, "Si": 0.03, "Hf": 0.0, "Mg": 0.02, "Ba": 0.0}, "lowest_empty_state_shares": {"O": 0.49, "Si": 0.0, "Hf": 0.5, "Mg": 0.01, "Ba": 0.01}, "threshold_shift_V": 0.67, "largest_force_left_eV_per_angstrom": 0.091, "dopants": {"Ba": {"effective_coordination_number": 5.47, "oxygen_bond_angstrom": 2.731, "share_of_its_oxygens_on_Si": 0.42, "share_of_its_oxygens_on_Hf": 0.58}, "Mg": {"effective_coordination_number": 4.17, "oxygen_bond_angstrom": 2.028, "share_of_its_oxygens_on_Si": 0.52, "share_of_its_oxygens_on_Hf": 0.67}}, "Si_O_Si_bridges": 42, "oxygens_on_one_Si": 12, "O_O_bonds": 0}, "structure_from_the_learned_potentials": {"cell_angstrom": [10.5, 10.5, 28.0], "elements": "O Si Si O Si Si O O O O O O O O Si Si O Si O O Si O Si O O O O O O O O O Si Si Si Si O Si O O O O O O O O O Si Si Si O O Si O Si Si Si O O Si O Si O O O O O O O O Si O O O O Hf O Hf Hf O O Hf O O Hf O O O O O O O O O Hf O O O O Hf Hf O Hf Hf Hf O O Hf O Hf O O Hf Hf Hf O Hf O Hf Hf O Hf O O O O O O O O O O O O Hf O O Hf O O Hf Hf O O O O Mg O O O Mg Mg Mg Mg O Ba O O Mg Ba", "tags": "0011110101001001111010101000011110000011100111111000010001011110000010012121122121112112222211121212122112222122222112121111111221211112222112121111111111111111", "positions_angstrom": [[3.792, 8.636, 7.445], [7.759, 6.128, 5.712], [9.745, 1.14, 9.227], [4.77, 7.297, 12.408], [10.424, 8.795, 8.656], [1.618, 10.286, 10.477], [2.529, 9.743, 5.516], [4.043, 5.088, 9.636], [0.84, 8.974, 7.32], [9.681, 7.382, 8.731], [9.82, 1.981, 7.848], [0.315, 0.647, 5.828], [1.004, 8.87, 9.907], [5.934, 2.507, 5.422], [5.158, 8.145, 8.187], [6.094, 0.086, 11.563], [9.914, 3.483, 13.738], [3.161, 1.354, 8.801], [4.758, 0.192, 12.453], [5.305, 6.587, 7.804], [6.476, 0.987, 15.492], [7.894, 6.068, 7.323], [8.107, 5.483, 11.096], [7.062, 10.428, 5.376], [6.421, 2.758, 9.699], [6.581, 5.103, 5.264], [7.075, 1.338, 7.574], [5.059, 8.904, 5.139], [7.426, 7.683, 5.303], [6.654, 9.055, 11.764], [5.101, 8.158, 9.818], [6.115, 0.233, 9.925], [7.457, 2.553, 10.938], [0.003, 4.905, 5.851], [1.467, 10.311, 6.601], [2.9, 5.617, 5.645], [6.392, 8.9, 7.444], [5.436, 4.038, 5.73], [9.168, 6.011, 12.199], [6.886, 6.519, 10.913], [8.783, 1.915, 10.25], [0.161, 3.307, 5.698], [8.515, 2.015, 5.525], [7.666, 3.993, 11.672], [1.996, 4.528, 11.249], [0.618, 1.001, 10.105], [2.855, 2.787, 9.433], [1.755, 0.482, 13.329], [6.07, 1.428, 8.829], [7.073, 1.446, 5.956], [10.377, 5.223, 7.45], [4.625, 1.343, 8.153], [3.629, 8.592, 5.81], [8.777, 5.128, 9.659], [6.535, 8.962, 5.805], [9.963, 1.967, 6.228], [4.356, 5.309, 8.069], [4.347, 3.332, 11.659], [9.2, 5.596, 5.13], [3.326, 3.896, 10.576], [3.073, 0.168, 9.918], [5.827, 7.72, 11.251], [9.416, 10.07, 8.839], [1.372, 5.433, 5.177], [4.016, 4.548, 5.058], [2.956, 5.472, 7.271], [5.168, 4.098, 7.345], [2.117, 0.875, 7.675], [1.795, 9.969, 12.036], [3.246, 7.139, 5.238], [9.157, 5.873, 8.303], [6.979, 1.424, 12.024], [4.264, 7.482, 22.942], [1.101, 8.173, 14.795], [0.767, 10.296, 22.897], [5.819, 10.237, 18.681], [4.204, 0.998, 18.521], [0.766, 3.676, 21.407], [4.267, 8.928, 21.42], [7.034, 5.805, 14.351], [6.018, 5.091, 20.925], [2.667, 5.01, 18.699], [1.578, 5.44, 13.888], [4.45, 6.238, 18.237], [4.266, 3.676, 21.409], [9.224, 1.597, 18.141], [2.516, 9.428, 17.086], [6.018, 10.341, 20.935], [0.766, 5.042, 22.882], [7.764, 10.296, 22.896], [7.768, 5.043, 22.882], [2.516, 5.09, 20.926], [0.677, 1.53, 16.026], [9.904, 9.51, 16.89], [2.592, 10.414, 18.895], [7.764, 2.238, 22.938], [7.835, 1.872, 15.288], [7.764, 7.483, 22.94], [7.698, 6.263, 18.342], [6.015, 6.338, 22.512], [0.49, 2.616, 17.628], [4.264, 2.236, 22.94], [0.766, 8.93, 21.422], [1.129, 6.396, 15.473], [4.395, 3.274, 16.34], [2.517, 2.562, 21.125], [9.516, 7.815, 21.13], [7.766, 8.929, 21.421], [9.515, 10.342, 20.94], [6.027, 5.1, 18.779], [6.015, 7.815, 21.129], [2.515, 10.342, 20.938], [9.515, 6.337, 22.512], [9.514, 1.095, 22.521], [2.516, 6.338, 22.512], [1.094, 1.227, 18.878], [9.192, 5.058, 18.792], [0.766, 2.238, 22.936], [9.645, 10.267, 18.772], [6.015, 1.091, 22.519], [6.095, 3.859, 17.204], [1.009, 9.932, 15.759], [2.081, 6.444, 17.317], [0.242, 0.267, 13.916], [0.737, 4.265, 19.17], [6.338, 10.044, 14.822], [6.5, 0.957, 17.162], [9.515, 2.563, 21.126], [4.27, 10.294, 22.894], [4.141, 9.002, 19.308], [4.267, 5.042, 22.882], [4.294, 7.668, 15.238], [9.465, 3.978, 17.178], [7.751, 3.817, 19.298], [3.918, 7.897, 17.15], [9.517, 5.09, 20.924], [6.014, 2.563, 21.126], [7.765, 3.677, 21.407], [2.516, 7.816, 21.13], [4.297, 3.961, 19.316], [8.823, 5.145, 13.977], [2.516, 1.093, 22.52], [7.793, 9.51, 19.194], [0.766, 7.482, 22.941], [0.791, 9.178, 19.365], [2.746, 10.338, 14.448], [7.778, 2.61, 17.28], [2.198, 1.998, 13.041], [5.102, 1.873, 15.038], [4.232, 4.605, 15.07], [9.672, 1.794, 14.617], [1.257, 3.75, 12.921], [4.257, 2.038, 13.047], [5.095, 6.129, 14.148], [5.677, 8.792, 17.338], [2.019, 7.0, 11.88], [9.673, 6.185, 15.434], [2.5, 3.57, 17.271], [4.561, 9.425, 14.082], [7.748, 8.053, 16.01]]}, "structure_after_r2SCAN": {"cell_angstrom": [10.5, 10.5, 28.0], "elements": "O Si Si O Si Si O O O O O O O O Si Si O Si O O Si O Si O O O O O O O O O Si Si Si Si O Si O O O O O O O O O Si Si Si O O Si O Si Si Si O O Si O Si O O O O O O O O Si O O O O Hf O Hf Hf O O Hf O O Hf O O O O O O O O O Hf O O O O Hf Hf O Hf Hf Hf O O Hf O Hf O O Hf Hf Hf O Hf O Hf Hf O Hf O O O O O O O O O O O O Hf O O Hf O O Hf Hf O O O O Mg O O O Mg Mg Mg Mg O Ba O O Mg Ba", "tags": "0011110101001001111010101000011110000011100111111000010001011110000010012121122121112112222211121212122112222122222112121111111221211112222112121111111111111111", "positions_angstrom": [[3.792, 8.636, 7.445], [7.759, 6.128, 5.712], [9.758, 1.134, 9.225], [4.798, 7.325, 12.41], [10.415, 8.791, 8.646], [1.638, 10.249, 10.444], [2.529, 9.743, 5.516], [4.047, 5.084, 9.632], [0.84, 8.974, 7.32], [9.66, 7.388, 8.723], [9.82, 1.981, 7.848], [0.315, 0.647, 5.828], [1.008, 8.844, 9.88], [5.934, 2.507, 5.422], [5.158, 8.145, 8.187], [6.124, 0.051, 11.523], [9.932, 3.433, 13.663], [3.163, 1.347, 8.795], [4.768, 0.142, 12.375], [5.305, 6.587, 7.804], [6.487, 0.929, 15.348], [7.894, 6.068, 7.323], [8.099, 5.464, 11.087], [7.062, 10.428, 5.376], [6.432, 2.743, 9.697], [6.581, 5.103, 5.264], [7.075, 1.338, 7.574], [5.059, 8.904, 5.139], [7.426, 7.683, 5.303], [6.713, 9.028, 11.709], [5.097, 8.155, 9.816], [6.147, 0.211, 9.889], [7.47, 2.533, 10.931], [0.003, 4.905, 5.851], [1.467, 10.311, 6.601], [2.9, 5.617, 5.645], [6.392, 8.9, 7.444], [5.436, 4.038, 5.73], [9.146, 6.001, 12.197], [6.865, 6.48, 10.886], [8.809, 1.915, 10.252], [0.161, 3.307, 5.698], [8.515, 2.015, 5.525], [7.67, 3.973, 11.667], [2.008, 4.509, 11.226], [0.631, 0.968, 10.101], [2.854, 2.776, 9.424], [1.792, 0.437, 13.253], [6.071, 1.423, 8.822], [7.073, 1.446, 5.956], [10.377, 5.223, 7.45], [4.625, 1.343, 8.153], [3.629, 8.592, 5.81], [8.793, 5.121, 9.661], [6.535, 8.962, 5.805], [9.963, 1.967, 6.228], [4.356, 5.309, 8.069], [4.371, 3.319, 11.63], [9.2, 5.596, 5.13], [3.338, 3.881, 10.56], [3.088, 0.141, 9.885], [5.846, 7.708, 11.23], [9.412, 10.069, 8.832], [1.372, 5.433, 5.177], [4.016, 4.548, 5.058], [2.956, 5.472, 7.271], [5.168, 4.098, 7.345], [2.117, 0.875, 7.675], [1.852, 9.898, 11.986], [3.246, 7.139, 5.238], [9.157, 5.873, 8.303], [6.996, 1.388, 12.0], [4.247, 7.496, 22.786], [1.103, 8.12, 14.64], [0.749, 10.311, 22.741], [5.809, 10.221, 18.52], [4.174, 0.992, 18.257], [0.749, 3.691, 21.251], [4.249, 8.942, 21.264], [7.009, 5.713, 14.311], [6.001, 5.106, 20.769], [2.645, 4.981, 18.559], [1.616, 5.386, 13.843], [4.438, 6.219, 18.122], [4.248, 3.69, 21.253], [9.205, 1.576, 17.989], [2.471, 9.389, 16.968], [6.001, 10.356, 20.779], [0.748, 5.056, 22.726], [7.746, 10.31, 22.74], [7.751, 5.057, 22.726], [2.499, 5.105, 20.77], [0.676, 1.462, 15.918], [9.869, 9.47, 16.746], [2.568, 10.429, 18.738], [7.746, 2.252, 22.782], [7.839, 1.818, 15.131], [7.746, 7.497, 22.784], [7.677, 6.24, 18.174], [5.998, 6.352, 22.356], [0.472, 2.589, 17.49], [4.246, 2.25, 22.784], [0.749, 8.944, 21.266], [1.119, 6.367, 15.381], [4.382, 3.145, 16.294], [2.499, 2.576, 20.969], [9.499, 7.83, 20.974], [7.748, 8.944, 21.265], [9.497, 10.356, 20.784], [6.019, 5.07, 18.626], [5.998, 7.829, 20.973], [2.498, 10.357, 20.782], [9.498, 6.351, 22.356], [9.497, 1.109, 22.365], [2.498, 6.352, 22.356], [1.057, 1.221, 18.774], [9.184, 5.055, 18.626], [0.748, 2.253, 22.781], [9.626, 10.251, 18.623], [5.998, 1.105, 22.363], [6.091, 3.797, 17.083], [0.989, 9.865, 15.635], [2.059, 6.431, 17.218], [0.263, 0.216, 13.793], [0.713, 4.236, 19.033], [6.345, 9.979, 14.695], [6.527, 0.912, 17.017], [9.497, 2.577, 20.97], [4.252, 10.308, 22.738], [4.117, 9.027, 19.162], [4.249, 5.056, 22.726], [4.262, 7.587, 15.162], [9.453, 3.958, 17.015], [7.748, 3.82, 19.148], [3.892, 7.873, 17.057], [9.499, 5.105, 20.768], [5.996, 2.577, 20.97], [7.747, 3.692, 21.252], [2.499, 7.831, 20.974], [4.287, 3.933, 19.153], [8.802, 5.065, 13.943], [2.498, 1.107, 22.364], [7.772, 9.496, 19.047], [0.748, 7.497, 22.785], [0.772, 9.157, 19.207], [2.768, 10.289, 14.379], [7.778, 2.59, 17.121], [2.222, 1.951, 12.963], [5.11, 1.805, 14.931], [4.22, 4.481, 15.026], [9.68, 1.725, 14.486], [1.272, 3.705, 12.873], [4.278, 1.994, 12.99], [5.069, 6.019, 14.108], [5.652, 8.772, 17.203], [2.053, 6.983, 11.853], [9.668, 6.162, 15.34], [2.465, 3.524, 17.156], [4.565, 9.321, 13.967], [7.723, 7.998, 15.905]]}, "run_times": ["melt and quench of 2 cells with the learned potential PET-MAD, 64 runs (160 atoms): 1,922 to 4,741 s each on 4 vCPUs (AMD EPYC, Intel Xeon).", "r²SCAN relaxation, 128 runs (160 atoms): 96 to 1,049 s each on 16 vCPUs (AMD EPYC, Intel Xeon).", "HSE06 single point, 4 runs (160 atoms): 416 to 700 s each on 16 vCPUs (AMD EPYC, Intel Xeon)."]}